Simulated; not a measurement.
{"formula": "NaCu4(AsO4)3", "space_group": "C2/c", "property": "relaxed structure and formation energy", "method": {"name": "r²SCAN", "program": "dft", "known_error": "On oxides and halides in our tests, it missed measured formation enthalpies by 0.07 eV per atom and volumes by 1% on average. Its competing phases and elements may have used any of our builds. Put on one zero, their energies agreed within 0.13 meV per atom in nine of ten, but about one magnetic run in fifty ended in another state."}, "notes": ["A learned potential took the relaxation's first steps, and DFT finished it. No distortion of lower symmetry was looked for, except any that an order of spins or orbitals brings, so the crystal may be unstable against one.", "The hull is built from a list of measured and predicted phases of these elements, in the same method. Most of those were relaxed by a learned potential and then loosely by DFT, which in a few left the potential's cell as it was.", "In our tests the cohesive energies of 22 transition metals missed by 0.4 eV per atom on average, and a compound carries its elements' errors in proportion.", "A label such as Cu1 counts that element's sites, in the structure's order.", "The formation energy is relative to bcc Na, fcc Cu, black As (not its usual form) and O₂ molecules.", "Our list of phases has no other structure of this formula, so none was compared.", "Its gap is called direct or indirect in the zone of the magnetic cell, which is twice as large as the crystal's primitive cell and folds its bands.", "r²SCAN can choose the wrong magnetic order, or give one to a crystal that really has none."], "caution": "Some of these results are doubtful; see the notes after them.", "structure": {"cell": {"a": 12.055, "b": 12.374, "c": 7.382, "beta": 118.58}, "sites": [["Na", "4e", 0, 0.0065, 0.25], ["Cu", "4e", 0, 0.4944, 0.25], ["Cu", "4e", 0, 0.7342, 0.25], ["Cu", "8f", 0.2201, 0.1563, 0.6405], ["As", "4e", 0, 0.2745, 0.25], ["As", "8f", 0.2264, 0.1183, 0.1189], ["O", "8f", 0.0434, 0.199, 0.4618], ["O", "8f", 0.1035, 0.3761, 0.2594], ["O", "8f", 0.1181, 0.3892, 0.8284], ["O", "8f", 0.1422, 0.1664, 0.8754], ["O", "8f", 0.1661, 0.0046, 0.6173], ["O", "8f", 0.2231, 0.1938, 0.3063]], "relaxed_in": "r²SCAN", "before_relaxation": {"source": "a measured one from the Crystallography Open Database", "space_group": "C2/c", "cell": {"a": 12.053, "b": 12.432, "c": 7.253, "beta": 117.79}, "sites": [["Na", "4e", 0, 0.0076, 0.25], ["Cu", "4e", 0, 0.4956, 0.25], ["Cu", "4e", 0, 0.7349, 0.25], ["Cu", "8f", 0.2198, 0.1563, 0.6398], ["As", "4e", 0, 0.2772, 0.25], ["As", "8f", 0.2275, 0.1171, 0.1215], ["O", "8f", 0.043, 0.2029, 0.4635], ["O", "8f", 0.103, 0.377, 0.2582], ["O", "8f", 0.1181, 0.3893, 0.8237], ["O", "8f", 0.1456, 0.1672, 0.8786], ["O", "8f", 0.1672, 0.0053, 0.618], ["O", "8f", 0.2212, 0.1925, 0.308]]}}, "values": {"formation_energy_eV_per_atom": -1.204, "energy_above_hull_meV_per_atom": 0, "cohesive_energy_eV_per_atom": 4.17, "band_gap_eV": 1.2, "gap_is_direct": true, "least_direct_gap_eV": 1.2, "density_g_per_cm3": 4.77, "volume_Å3_per_atom": 12.09, "magnetic_order": "antiferromagnetic", "kind_of_order_is_decided_in_this_method": true, "net_moment_μB_per_formula_unit": 0.0, "dimensions_of_bonding": 3, "is_polar": false, "nearest_neighbours_Å": {"As–O": 1.68, "Cu–O": 1.9, "Na–O": 2.48}, "neighbours": {"Na": "8 O (2 at 2.48, 4 at 2.62 and 2 at 2.76 Å)", "Cu1": "4 O (2 at 1.90 and 2 at 1.91 Å) [CuO₄, with angles of 79, 82, 101 and 166°]", "Cu2": "6 O (2 at 1.95, 2 at 1.98 and 2 at 2.56 Å)", "Cu3": "6 O (4 at 1.93 to 1.97 and 2 at 2.34 to 2.53 Å)", "As1 and As2": "4 O at 1.68 to 1.75 Å [AsO₄ tetrahedron, angles 88 to 118°]", "O1 and O4": "1 As at 1.68 to 1.69 Å, 2 Cu (1 at 1.95 to 1.97 and 1 at 2.34 to 2.56 Å) and 1 Na at 2.62 to 2.76 Å", "O2 and O3": "1 As at 1.73 to 1.75 Å and 2 Cu at 1.90 to 1.98 Å", "O5": "1 As at 1.68 Å, 1 Cu at 1.97 Å (As–O–Cu 138°) and 2 Na at 2.48 and 2.62 Å", "O6": "1 As at 1.69 Å and 2 Cu at 1.95 and 2.53 Å"}, "shortest_distances_of_other_pairs_Å": {"Cu–Cu": 2.97, "Na–Cu": 3.37, "Na–Na": 3.69}, "lowest_mixture_of_other_formulas": [{"formula": "Cu3(AsO4)2", "space_group": "P-1", "share_of_atoms": 0.65, "formation_energy_eV_per_atom": -1.077, "structure_is_from": "the Materials Project"}, {"formula": "NaCuAsO4", "space_group": "P2_1/c", "share_of_atoms": 0.35, "formation_energy_eV_per_atom": -1.405, "structure_is_from": "the Materials Project"}], "energy_above_that_mixture_meV_per_atom": -12}, "measured": ["Measured at an unlisted temperature: a = 12.053 Å, b = 12.432 Å, c = 7.253 Å and β = 117.79° (Zapiski Vserossijskogo Mineralogicheskogo Obshchestva, page 1, 2001; COD 9012773). The relaxed volume is 0.6% larger. In the measured cell, the relaxed fractional coordinates put every atom within 0.06 Å of its measured place.", "Measured: volume 12.02 Å³/atom (diffraction)."], "notes_on_the_results": {"notes": ["Through its 8 O, Na shares edges with 2 Na, 5 Cu and 3 As, and corners with 2 Cu and 2 As. Through its 4 O, Cu1 shares edges with 1 Cu and 1 As, and corners with 2 Cu (Cu–O–Cu 139°) and 2 As. Through its 6 O, Cu2 shares edges with 1 Na and 3 Cu, and corners with 2 Na and 6 As. Through its 6 O, Cu3 shares edges with 2 Na and 2 Cu, and corners with 1 Cu (Cu–O–Cu 139°) and 6 As. Through its 4 O, As1 shares edges with 1 Na and 1 Cu, and corners with 6 Cu. Through its 4 O, As2 shares an edge with 1 Na, and corners with 1 Na and 7 Cu.", "The relaxed crystal is itself among the listed phases, one from the Materials Project, and the Materials Project or the COD lists a sample in its space group.", "Without a U, the gap in r²SCAN of a compound with moments on an open d shell can be several times too narrow."]}, "run_times": {"relaxation_and_ground_state": ["The learned potential PET-MAD, first guess at the structure, which DFT may not use (40 atoms): 18 s on 4 vCPUs (AMD EPYC).", "r²SCAN single point, 66 runs: from 9 s (40 atoms, 45 k-points, light settings) to 2.0 min (80 atoms, 40 k-points, spin-polarised) on 16 vCPUs, summing to 39 min.", "r²SCAN relaxation, 3 runs (spin-polarised): from 30 s (40 atoms, 24 k-points, 5 steps) to 38 s (80 atoms, 12 k-points, 5 steps) on 16 vCPUs (AMD EPYC), summing to 1.8 min.", "r²SCAN single point with band energies, 3 runs (80 atoms, 40 k-points, spin-polarised): from 47 s (bands at 11 k-points) to 4.7 min (bands at 55 k-points) on 16 vCPUs, summing to 7.8 min.", "Together these used 13 vCPU-hours."]}}